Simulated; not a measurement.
{"formula": "CuAl", "space_group": "Pnma", "property": "shifts of the vibrations at Γ with pressure", "method": {"name": "harmonic modes at Γ, from force constants by perturbation theory in r²SCAN, in cells with 2% less and more volume, with the shape and atoms relaxed", "program": "The DFT code, with our own scripts for the modes and their slopes", "known_error": "In our only test on a metal, Sb, the slope was nearly twice the measured one, while in 14 insulators without moments, half of 62 measured slopes, all under 10 cm⁻¹ per GPa, were met within 0.4."}, "notes": ["A Grüneisen parameter is −d ln ν/d ln V, and a slope is that times the frequency over the bulk modulus, both at zero pressure and 0 K.", "In our tests, two codes' Grüneisen parameters differed by up to 0.15 for lines above 170 cm⁻¹, and mostly by up to 0.4 for those from 90 to 150, and none under 90 was compared. For a line near 90 cm⁻¹ that pressure softens fast, they were −5.9 and −4.4.", "In our tests on 20 non-magnetic metals in r²SCAN, 1.5 times the k-points along each axis changed the highest line's Grüneisen parameter by 3% or less in 18, and by 10 and 14% in the other two.", "The k-points can move a metal's low modes far: in our tests a denser mesh raised one by half in one metal, and made a large imaginary one real in another."], "caution": "Some of these results are doubtful; see the notes after them.", "values": {"highest_mode_slope_cm-1_per_GPa": 5.8, "highest_mode_gruneisen_parameter": 1.9, "least_gruneisen_parameter_of_modes_from_50_cm-1": 0.4, "modes": [{"frequency_cm-1": 98, "symmetry": "B3u", "allowed_in": "infrared", "gruneisen_parameter": 1.1, "slope_cm-1_per_GPa": 0.9, "kinetic_energy_and_motion": "Cu 66%, Al 34%"}, {"frequency_cm-1": 121, "symmetry": "Ag", "allowed_in": "Raman", "gruneisen_parameter": 0.4, "slope_cm-1_per_GPa": 0.5, "kinetic_energy_and_motion": "Cu 83%, Al 17%"}, {"frequency_cm-1": 131, "symmetry": "B2g", "allowed_in": "Raman", "gruneisen_parameter": 3.9, "slope_cm-1_per_GPa": 4.4, "kinetic_energy_and_motion": "Cu 91%"}, {"frequency_cm-1": 139, "symmetry": "B1g", "allowed_in": "Raman", "gruneisen_parameter": 1.4, "slope_cm-1_per_GPa": 1.6, "kinetic_energy_and_motion": "Cu 71%, Al 29%"}, {"frequency_cm-1": 143, "symmetry": "Au", "allowed_in": "neither Raman nor infrared", "gruneisen_parameter": 1.6, "slope_cm-1_per_GPa": 2.0, "kinetic_energy_and_motion": "Cu 96%"}, {"frequency_cm-1": 150, "symmetry": "B1u", "allowed_in": "infrared", "gruneisen_parameter": 2.6, "slope_cm-1_per_GPa": 3.3, "kinetic_energy_and_motion": "Cu 94%"}, {"frequency_cm-1": 168, "symmetry": "Ag", "allowed_in": "Raman", "gruneisen_parameter": 1.9, "slope_cm-1_per_GPa": 2.7, "kinetic_energy_and_motion": "Cu 78%, Al 22%"}, {"frequency_cm-1": 172, "symmetry": "B2g", "allowed_in": "Raman", "gruneisen_parameter": 0.79, "slope_cm-1_per_GPa": 1.2, "kinetic_energy_and_motion": "Cu 84%, Al 16%"}, {"frequency_cm-1": 200, "symmetry": "B3g", "allowed_in": "Raman", "gruneisen_parameter": 1.47, "slope_cm-1_per_GPa": 2.5, "kinetic_energy_and_motion": "Cu 97%"}, {"frequency_cm-1": 224, "symmetry": "B3u", "allowed_in": "infrared", "gruneisen_parameter": 1.59, "slope_cm-1_per_GPa": 3.1, "kinetic_energy_and_motion": "Al 51%, Cu 49%"}, {"frequency_cm-1": 236, "symmetry": "Au", "allowed_in": "neither Raman nor infrared", "gruneisen_parameter": 0.88, "slope_cm-1_per_GPa": 1.8, "kinetic_energy_and_motion": "Al 96%"}, {"frequency_cm-1": 239, "symmetry": "Ag", "allowed_in": "Raman", "gruneisen_parameter": 1.8, "slope_cm-1_per_GPa": 3.7, "kinetic_energy_and_motion": "Al 62%, Cu 38%"}, {"frequency_cm-1": 242, "symmetry": "B1u", "allowed_in": "infrared", "gruneisen_parameter": 2.21, "slope_cm-1_per_GPa": 4.6, "kinetic_energy_and_motion": "Al 76%, Cu 24%"}, {"frequency_cm-1": 272, "symmetry": "B2u", "allowed_in": "infrared", "gruneisen_parameter": 1.33, "slope_cm-1_per_GPa": 3.1, "kinetic_energy_and_motion": "Al 70%, Cu 30%"}, {"frequency_cm-1": 283, "symmetry": "B2g", "allowed_in": "Raman", "gruneisen_parameter": 2.32, "slope_cm-1_per_GPa": 5.7, "kinetic_energy_and_motion": "Al 77%, Cu 23%"}, {"frequency_cm-1": 283, "symmetry": "B3g", "allowed_in": "Raman", "gruneisen_parameter": 2.0, "slope_cm-1_per_GPa": 4.9, "kinetic_energy_and_motion": "Al 97%"}, {"frequency_cm-1": 290, "symmetry": "Ag", "allowed_in": "Raman", "gruneisen_parameter": 1.67, "slope_cm-1_per_GPa": 4.2, "kinetic_energy_and_motion": "Al 100%"}, {"frequency_cm-1": 308, "symmetry": "B3u", "allowed_in": "infrared", "gruneisen_parameter": 1.91, "slope_cm-1_per_GPa": 5.1, "kinetic_energy_and_motion": "Al 85%, Cu 15%"}, {"frequency_cm-1": 322, "symmetry": "B1g", "allowed_in": "Raman", "gruneisen_parameter": 1.88, "slope_cm-1_per_GPa": 5.3, "kinetic_energy_and_motion": "Al 71%, Cu 29%"}, {"frequency_cm-1": 342, "symmetry": "B1u", "allowed_in": "infrared", "gruneisen_parameter": 1.81, "slope_cm-1_per_GPa": 5.4, "kinetic_energy_and_motion": "Al 89%"}, {"frequency_cm-1": 354, "symmetry": "B2g", "allowed_in": "Raman", "gruneisen_parameter": 1.9, "slope_cm-1_per_GPa": 5.8, "kinetic_energy_and_motion": "Al 98%"}], "bulk_modulus_GPa": 115, "percent_change_of_axes_for_1_percent_of_volume": {"a": 0.74, "b": 0.08, "c": 0.18}}, "structure": {"cell": {"a": 5.146, "b": 4.07, "c": 5.08}, "sites": [["Cu", "4c", 0.0423, 0.25, 0.1472], ["Al", "4c", 0.1464, 0.25, 0.634]], "relaxed_in": "r²SCAN", "starting_structure": "a calculated one from the Alexandria database"}, "ground_state": {"method": "r²SCAN", "program": "dft", "energy_above_hull_meV_per_atom": 31, "magnetic_order": "none"}, "notes_on_the_results": {"notes": ["If it's really a metal, free electrons largely hide the infrared lines.", "A separate calculation of its harmonic spectrum, by frozen waves, found no imaginary mode at its own wavevectors.", "The remaining notes are on the crystal's structure and ground state.", "The crystal lies 31 meV per atom above another structure of this formula, a measured one (COD 9017528) in space group C2/m."]}, "run_times": {"this_property": ["r²SCAN relaxation in a fixed cell, 8 runs (8 atoms, 784 k-points): from 8 s (1 step) to 22 s (3 steps) on 16 vCPUs (AMD EPYC), summing to 1.8 min.", "r²SCAN DFPT Γ-point phonons with their ground state, 3 runs (8 atoms, 784 k-points): 7.3 to 7.6 min each on 16 vCPUs (AMD EPYC), summing to 22 min.", "Together these used 6.4 vCPU-hours."]}}